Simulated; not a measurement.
{"formula": "Li2In2SiS6", "space_group": "Cc", "property": "an insulator's gap by self-consistent GW, the same whatever the starting functional", "method": {"name": "QSGW, starting from the crystal as relaxed in r²SCAN", "program": "VASP 6.6.1; our DFT code", "as_run": ["QSGW, by VASP on top of our DFT code's G₀W₀, on the structure that r²SCAN relaxed in our DFT code, without spin–orbit coupling or phonons. Starting from HSE06, the levels and orbitals are iterated in both G and the screening."], "by_quantity": ["band gap, least direct gap: QSGW"], "in_general": "Quasiparticle self-consistent GW iterates the levels and orbitals until they reproduce themselves, so it doesn't depend on the starting functional. Its screening lacks the attraction between electrons and holes and is too weak, so its gaps were 0.55 eV wider than measured ones on average over 154 crystals (Großmann and colleagues, 2025). Spin–orbit coupling and phonons, which both narrow gaps, are left out. Our DFT code calculates the first step and VASP the further cycles. Our own scripts extrapolate the first step in plane waves and k-points, add the cycles' change, corrected for their coarse mesh, and interpolate onto denser bands.", "caveats": ["Those differ slightly, which adds to the error of any difference between the runs, and can by itself fail a check."]}, "notes": ["QSGW, by VASP on top of our DFT code's G₀W₀, on the structure that r²SCAN relaxed in our DFT code, without spin–orbit coupling or phonons. Starting from HSE06, the levels and orbitals are iterated in both G and the screening."], "values": {"band_gap_by_QSGW_in_eV": 4.48, "least_direct_gap_by_QSGW_in_eV": 4.48}, "structure": {"cell": {"a": 12.17, "b": 7.077, "c": 12.15, "beta": 110.04}, "sites": [["Li", "4a", 0, 0.101, 0], ["Li", "4a", 0.2082, 0.2937, 0.6599], ["In", "4a", 0.0218, 0.4022, 0.3093], ["In", "4a", 0.344, 0.0694, 0.0046], ["Si", "4a", 0.2741, 0.2322, 0.2483], ["S", "4a", 0.0159, 0.2545, 0.4916], ["S", "4a", 0.2007, 0.2563, 0.0638], ["S", "4a", 0.2065, 0.0142, 0.7998], ["S", "4a", 0.2259, 0.4768, 0.3226], ["S", "4a", 0.3953, 0.2293, 0.6189], ["S", "4a", 0.4587, 0.2428, 0.3046]], "relaxed_in": "r²SCAN", "starting_structure": "a measured one from the Crystallography Open Database"}, "notes_on_the_results": {"notes": ["Band gap by QSGW: 4.48 eV, direct, at Γ.", "Between the two edge states HSE06 gives a gap of 3.26 eV, one step of GW from it gives 4.10 and QSGW gives 4.48.", "Spin–orbit coupling changes r²SCAN's gap by under 0.02 eV, which isn't included."], "on_the_method": {"caveats": ["The numerical error is about ±0.10 eV, its largest part from the cycles' k-mesh."], "uncertainty_of_the_calculation": {"band gap": "0.1 eV"}}}, "run_times": {"this_calculation": ["Our DFT code, G₀W₀@HSE06 quasiparticle energies with their ground state (22 atoms, 4 k-points, 1,188 bands, 100 eV screening cutoff): 2.6 min on 4 vCPUs (Intel Xeon).", "Our DFT code, G₀W₀@HSE06 quasiparticle energies with their ground state (22 atoms, 15 k-points, 1,188 bands, 100 eV screening cutoff): 87 s on 60 vCPUs (AMD EPYC).", "Our DFT code, G₀W₀@r²SCAN quasiparticle energies with their ground state (22 atoms, 3 k-points, 1,188 bands, 100 eV screening cutoff): 80 s on 4 vCPUs (Intel Xeon).", "Our DFT code, G₀W₀@r²SCAN quasiparticle energies with their ground state, 2 runs (22 atoms, 3 k-points): 5.9 min (1,289 bands, 105 eV screening cutoff) and 17 min (2,454 bands, 165 eV screening cutoff) on 16 vCPUs.", "Our DFT code, G₀W₀@r²SCAN quasiparticle energies with their ground state (22 atoms, 3 k-points, 4,768 bands, 260 eV screening cutoff): 22 min on 60 vCPUs (AMD EPYC).", "Our DFT code, r²SCAN single point with band energies (22 atoms, 24 k-points, bands at 6 k-points): 17 s on 4 vCPUs (AMD EPYC).", "Our DFT code, r²SCAN+SOC single point with band energies (22 atoms, 24 k-points, with a search for the band edges over many further k-points): 62 s on 16 vCPUs (AMD EPYC)."]}}